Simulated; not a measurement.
{"formula": "SbP2", "space_group": "C2/m", "property": "relaxed structure and formation energy", "method": {"name": "r²SCAN+rVV10", "program": "dft", "known_error": "On layered crystals in our tests, it missed measured formation enthalpies by 0.08 eV per atom and volumes by 1.9% on average. Its competing phases and elements may have used any of our builds. Put on one zero, their energies agreed within 0.13 meV per atom in nine of ten, but about one magnetic run in fifty ended in another state."}, "notes": ["A learned potential took the relaxation's first steps, and DFT finished it. No distortion of lower symmetry was looked for, except any that an order of spins or orbitals brings, so the crystal may be unstable against one.", "The values with spin–orbit coupling rest on a further run, with no atom moved. All the others leave it out.", "The hull is built from a list of measured and predicted phases of these elements, in the same method. Most of those were relaxed by a learned potential and then loosely by DFT, which in a few left the potential's cell as it was.", "The states at the Fermi level are averaged over about 0.1 eV.", "A label such as P1 counts that element's sites, in the structure's order.", "Our list of phases has no other structure of this formula, so none was compared."], "structure": {"cell": {"a": 11.776, "b": 3.213, "c": 8.485, "beta": 112.56}, "sites": [["Sb", "4i", 0.073, 0, 0.1794], ["P", "4i", 0.1273, 0, 0.7612], ["P", "4i", 0.3982, 0, 0.4261]], "relaxed_in": "r²SCAN+rVV10", "before_relaxation": {"source": "a calculated one from the Alexandria database", "space_group": "C2/m", "cell": {"a": 12.017, "b": 3.242, "c": 8.521, "beta": 109.55}, "sites": [["Sb", "4i", 0.0729, 0, 0.1723], ["P", "4i", 0.1215, 0, 0.7513], ["P", "4i", 0.4023, 0, 0.4338]]}}, "values": {"formation_energy_eV_per_atom": 0.053, "energy_above_hull_meV_per_atom": 53, "cohesive_energy_eV_per_atom": 3.24, "band_gap_eV": 0.0, "states_at_fermi_level_per_eV_per_atom": 0.09, "unenhanced_sommerfeld_coefficient_mJ_per_K2_per_mol_of_atoms": 0.22, "density_g_per_cm3": 4.12, "volume_Å3_per_atom": 24.7, "magnetic_order": "none", "formation_energy_with_spin_orbit_eV_per_atom": 0.054, "band_gap_with_spin_orbit_eV": 0.0, "states_at_fermi_level_with_spin_orbit_per_eV_per_atom": 0.09, "dimensions_of_bonding": 2, "is_polar": false, "nearest_neighbours_Å": {"P–P": 2.2, "Sb–P": 2.59}, "neighbours": {"Sb": "1 P at 2.59 Å and 3 Sb (1 at 2.87 and 2 at 3.21 Å) [3 more P at 3.59 to 3.61 Å]", "P1": "2 P at 2.20 Å (94° apart) and 1 Sb at 2.59 Å", "P2": "3 P (2 at 2.20 and 1 at 2.24 Å)"}, "lowest_mixture_of_other_formulas": [{"formula": "P", "share_of_atoms": 0.667}, {"formula": "Sb", "share_of_atoms": 0.333}], "energy_above_that_mixture_meV_per_atom": 53}, "notes_on_the_results": {"notes": ["The strongest bonds, judged by their lengths, form layers, and the shortest contact between those is Sb–P at 3.59 Å.", "The formation energy is relative to rhombohedral Sb and black P (measured enthalpies usually start from red P or else from white P, which lies higher).", "No moments survive from a start with parallel spins."]}, "run_times": {"relaxation_and_ground_state": ["The learned potential PET-MAD, first guess at the structure, which DFT may not use (6 atoms): 11 s on 4 vCPUs (AMD EPYC).", "r²SCAN+rVV10 single point, 2 runs (6 atoms): 6 s (270 k-points, light settings) and 9 s (60 k-points, spin-polarised) on 4 vCPUs (AMD EPYC).", "r²SCAN+rVV10 single point (6 atoms, 270 k-points, spin-polarised, light settings): 7 s on 16 vCPUs (AMD EPYC).", "r²SCAN+rVV10 relaxation, 2 runs (6 atoms, 9 steps): 13 s (288 k-points) and 22 s (735 k-points) on 16 vCPUs (AMD EPYC).", "r²SCAN+rVV10 single point with band energies (6 atoms, 288 k-points, bands at 424 k-points): 8 s on 16 vCPUs (AMD EPYC).", "r²SCAN+rVV10 single point with density of states (6 atoms, 135 k-points, 1,080-point k-mesh for the density of states): 6 s on 16 vCPUs (AMD EPYC).", "r²SCAN+rVV10+SOC single point with density of states (6 atoms, 135 k-points, 1,080-point k-mesh for the density of states): 13 s on 16 vCPUs (AMD EPYC).", "Together these used 20 vCPU-minutes."]}}